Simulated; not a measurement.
{"formula": "LaYO3", "space_group": "Imma", "property": "quasiparticle band gap", "method": {"name": "G₀W₀ from r²SCAN with the DFT code's correction for the incomplete basis and the self-energy's off-diagonal terms, without phonons or spin–orbit coupling, but for the values that name the coupling", "program": "The DFT code, with the basis correction and the off-diagonal terms from", "known_error": "In our tests on 3 compounds of La or Th, G₀W₀ from r²SCAN with the basis correction and the off-diagonal terms missed 3 measured band gaps by 0.4 eV on average (by 7% in the median) and by 0.6 at worst, and was always too wide. Spin–orbit coupling was included in those tests."}, "notes": ["For the gap with spin–orbit coupling, each band edge is moved as the coupling moves it in r²SCAN.", "Excitons absorb light below this gap: by some tens of meV in a covalent semiconductor, by up to several tenths of an eV in an oxide, and by 1 to 4 eV where molecular ions or separate groups, such as NO₂⁻ or VO₄³⁻, hold them."], "caution": "The crystal's structure or ground state is in some doubt; see the notes after the results.", "structure": {"cell": {"a": 6.009, "b": 8.673, "c": 5.939}, "sites": [["La", "4e", 0, 0.25, 0.47], ["Y", "4a", 0, 0, 0], ["O", "4e", 0, 0.25, 0.8606], ["O", "8g", 0.25, 0.0808, 0.25]], "relaxed_in": "r²SCAN", "starting_structure": "a calculated one from the Alexandria database"}, "values": {"band_gap_eV": 5.65, "gap_type": "direct", "valence_top_at": "Γ", "conduction_bottom_at": "Γ", "least_direct_gap_eV": 5.65, "numerical_error_eV": 0.26, "quasiparticle_weight_at_valence_top": 0.76, "quasiparticle_weight_at_conduction_bottom": 0.82, "gap_between_the_same_states_in_r²SCAN_eV": 4.34, "gap_between_the_same_states_with_bare_exchange_eV": 14.1, "band_gap_with_spin_orbit_eV": 5.65, "least_direct_gap_with_spin_orbit_eV": 5.65}, "ground_state": {"method": "r²SCAN", "program": "dft", "energy_above_hull_meV_per_atom": 53, "band_gap_eV": 4.34, "magnetic_order": "none"}, "notes_on_the_results": {"notes": ["On 48 k-points, with the screening and the empty bands cut off at 100 eV, G₀W₀'s gap is an unconverged 5.53 eV between the two states that form the edges with the basis correction, but before the bands mix. Extrapolating the mesh, from 16 and 48 points, changes that by 0.00 eV. The DFT code's own correction for the incomplete basis, taken from two further runs on that finer mesh, one without it and one with it and with the program's own choice of bands and screening cutoff, changes it by +0.31 eV. The self-energy's off-diagonal terms, which let the bands mix, are from one more run on that mesh, with more bands, and change the gap by −0.19 eV. The numerical error is about ±0.26 eV, mostly from the basis. The basis's share of that error isn't measured for this crystal, but is taken as 40% of the correction, and at least 0.25 eV. That of the mixing is taken as 1% of the gap.", "r²SCAN can mix the empty f levels of La with the d levels, which the off-diagonal terms can undo.", "The weights Z, the gaps between the same states and any remark on the bands' order are for the states before they mix.", "The compact f levels of La converge very slowly with the basis in GW, so where they form a band edge, the gap rests on the DFT code's correction for that basis, and may be off by a few tenths of an eV.", "Spin–orbit coupling changes r²SCAN's gap by under 0.02 eV.", "The quasiparticle equation is linearised, but for the off-diagonal terms' effect, which is the difference between its roots with and without them. The weights Z are from the runs without the basis correction.", "The DFT code gives the quasiparticle levels and their correction for the basis, and our own scripts extrapolate them in k-points and interpolate them onto a denser mesh of k-points.", "The remaining notes are on the crystal's structure and ground state.", "Another structure of this formula, one from the Materials Project in space group Pnma, lies 37 meV per atom below the crystal."]}, "run_times": {"this_property": ["G₀W₀@r²SCAN quasiparticle energies with their ground state, 2 runs (10 atoms, 391 bands, 100 eV screening cutoff): 14 s (16 k-points) and 49 s (48 k-points) on 4 vCPUs (AMD EPYC).", "r²SCAN single point with band energies (10 atoms, 72 k-points, bands at 12 k-points): 8 s on 4 vCPUs (AMD EPYC).", "G₀W₀@r²SCAN quasiparticle energies without the basis correction, with their ground state (10 atoms, 48 k-points, 391 bands, 100 eV screening cutoff): 3.2 min on 4 vCPUs (Intel Xeon).", "G₀W₀@r²SCAN quasiparticle energies with the basis correction, with their ground state (10 atoms, 48 k-points, 295 bands, 100 eV screening cutoff): 73 s on 4 vCPUs (Intel Xeon).", "G₀W₀@r²SCAN quasiparticle energies with the basis correction and off-diagonal terms, with their ground state (10 atoms, 48 k-points, 348 bands, 100 eV screening cutoff): 2.2 min on 4 vCPUs (Intel Xeon).", "r²SCAN+SOC single point with band energies (10 atoms, 72 k-points, with a search for the band edges over many further k-points): 12 s on 16 vCPUs (AMD EPYC).", "Together these used 35 vCPU-minutes."]}}